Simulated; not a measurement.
{"formula": "HfMoFe4", "space_group": "F-43m", "property": "electric field gradients and quadrupole couplings", "method": {"name": "r²SCAN", "program": "dft", "known_error": "In our tests on 74 crystals, none a known magnet or with a U, 83 quadrupole couplings lay typically 10% from the measured ones, but small ones can be far off, and in four salts with nearly degenerate d orbitals Fe's Mössbauer splittings were mostly 1.6 to 3 times too large."}, "notes": ["The gradients are for atoms at rest. Vzz is the tensor's principal value of largest size.", "Spin–orbit coupling is left out, which can move the gradients at and beside Hf. In our tests it moved some heavy elements' by next to nothing, and Bi's in Bi₂Se₃ by over half.", "The gradients are those of the magnetic state, whose order, uneven filling of the orbitals or slight distortion can give a site a gradient or an asymmetry that the structure's symmetry forbids. Where it makes a site's atoms differ, the largest is given.", "The remaining notes are on the crystal's structure and ground state.", "r²SCAN puts the magnetic metals Cr, Fe and Co too low in energy beside many of their compounds, so one that has been made can seem unstable, most of all where that element is among its competing phases.", "r²SCAN can give a metal moments that are too large, or that the real one lacks, and can choose the wrong order."], "values": {"sites": {"Hf": {"Vzz_1e21_V_per_m2": 0.0}, "Mo": {"Vzz_1e21_V_per_m2": 0.0}, "Fe": {"Vzz_1e21_V_per_m2": -4.57, "asymmetry": 0.0, "Vzz_axis": "along ⟨111⟩"}}}, "structure": {"cell": {"a": 6.917}, "sites": [["Hf", "4a", 0, 0, 0], ["Mo", "4c", 0.25, 0.25, 0.25], ["Fe", "16e", 0.6244, 0.6244, 0.6244]], "relaxed_in": "r²SCAN", "starting_structure": "a calculated one from the Alexandria database"}, "ground_state": {"method": "r²SCAN", "program": "dft", "energy_above_hull_meV_per_atom": 114, "magnetic_order": "ferromagnetic"}, "notes_on_the_results": {"notes": ["Among the atoms of Fe, Vzz lies along 4 different directions.", "By Löwdin's projections, Fe's d orbitals hold 6.73 electrons, and dxy + dx²−y² − (dxz + dyz)/2 − dz² is −0.10, with z along the axis of Vzz. These counts move charge from anions to cations, so they compare only between sites with like neighbours, and to about 0.03 electron. A positive imbalance makes Vzz more positive, but uneven p orbitals, which aren't counted, often outweigh it."]}, "run_times": {"this_property": ["r²SCAN single point with electric field gradients (6 atoms, 17×17×17 k-mesh, spin-polarised): 47 s on 16 vCPUs (AMD EPYC).", "r²SCAN single point with electric field gradients (6 atoms, 13×13×13 k-mesh, spin-polarised): 40 s on 4 vCPUs (AMD EPYC).", "r²SCAN single point (6 atoms, 10×10×10 k-mesh, spin-polarised): 27 s on 4 vCPUs (AMD EPYC).", "Together these used 17 vCPU-minutes."]}}